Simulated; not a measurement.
{"step": "TiCl4* + H* → TiCl3* + HCl*", "covered_by": "H*, 24 in the cell, or 17.1 a nm²", "face": "Al₃Ti(110)", "about": "Part of a network of reactions for the thermal atomic layer deposition of Al3Ti on itself. The slab was cut from the crystal at rev-vdW-DF2's lattice (a = 3.833, c = 8.610 Å), and is 8.1 Å thick, with its lowest 57% of atoms held and Al outermost. In rev-vdW-DF2 it had the lowest surface energy of 23 endings of 9 low-index faces that aren't polar, each in its smallest cell, at chemical potentials midway between those of the film's equilibria with its two neighbouring solids. In rev-vdW-DF2's tests of this slab with Cl, CO and an adatom, a finer k-mesh than the energies' moved an energy of adsorption by up to 0.03 eV (1.9%), a wider cell (where the site was the same) by 0.007 eV (0.5%), and more held layers by 0.07 eV (4.5%), where the percentages are of those energies' mean size.", "method": "Plane-wave PAW DFT in our DFT code. rev-vdW-DF2 made the structures and vibrations, from starts that learned potentials proposed, and r²SCAN+rVV10, optB88-vdW and RPBE are single points on those structures. optB88-vdW is close kin to rev-vdW-DF2, so their agreement shows little. RPBE has no dispersion, so it binds large fragments too weakly, to the slab and to each other. A star marks what is adsorbed. Energies are electronic, with no zero-point energy unless they say so. PET-MAD ran with D3 dispersion. The slab is Al66Ti18, with its lowest 48 atoms held, in a cell of 1.40 nm² by 25 Å, with a dipole correction. Its k-mesh is 2×2 shifted for structures and 3×3 shifted for energies, which are extrapolated from a Gaussian smearing of 0.2 eV. Each energy had a search for lower electronic states. rev-vdW-DF2's also tested for a magnet, and the other methods have spin only where it found one. In a bond or a structure the slab's atoms are marked (s) and the layer's (l), and z is from the slab's highest atom under the layer alone. Atoms count as bonded within 1.22 times the sum of their covalent radii plus 0.1 Å, and hollows of different stacking aren't told apart. Wavenumbers are with the slab held still, so by the reduced mass the stretch of a bond to one of its atoms is too low, by up to about half where that atom is much the lighter. The layer is held still too, so the stretch of a heavy atom's bond to one of its light atoms can be several times too low. The layer's copies are spectators, and whatever the equation names is added to them. Every structure has that same count, which stay whole on the slab but are arranged anew, and its energy is taken against the layer alone, as its own search arranged it, which needn't be the lowest way. What is added can squeeze the spectators into the rest of a small cell, which can cost more than on a wide face at this coverage. Only a metal atom that is added, bare or in a complex, may bond to spectators, and not if one of its ligands is their like. Any other bond to one counts as another species, and so as another step. Whether such a layer would form, or last at a process's temperature, isn't tested here. Each reactant and product is at its lowest found, in a cell of its own with the whole layer. But TiCl4* was sought by landing the free molecule, so a lower form may lie behind a barrier. A path may pass through such a form, and the values still count from the given one.", "the_layer_alone_in_rev-vdW-DF2": {"copies_by_their_bonds": {"H to 2 Al": 11, "H to 1 Al and 1 Ti": 8, "H to 2 Al and 1 Ti": 5}}, "search": "The learned potential PET-MAD began 18 scans and 40 guesses with the bonds half made, tried tops in 96 further arrangements of the spectators, and refined the lowest. Another search began from a low pose of TiCl4* that DFT had relaxed. DFT tried only the lowest few paths, and a lower one may exist. Moves between sites, of the spectators too, are taken to be faster than the step.", "known_errors": ["Against 15 barriers of small molecules on Ru, Rh, Ir and NiAl, derived from measurements (three are those of functionals that match molecular beams, one of them RPBE), the mean absolute error was 0.41 eV (46% of the mean size) in rev-vdW-DF2, 0.50 (55%) in r²SCAN+rVV10, 0.35 (39%) in optB88-vdW and 0.16 (18%) in RPBE. On average rev-vdW-DF2 put the 7 from the gas 0.56 eV (77%) too low, the 5 splittings on the surface 0.29 eV (31%) too low and the 3 recombinations 0.28 eV (22%) too high. In rev-vdW-DF2, 29 differences between them of over 0.2 eV (0.87 on average) were 58% off, and 86% had the right sign. So rev-vdW-DF2 missed our pass mark (0.2 eV and 25%, with differences under 50% off and 85% right in sign). RPBE met it. Trends between faces are barely tested. No measured case had a halogen, a precursor or a large ligand, or was on Mo or a silicide.", "In all 26 whole reactions that were checked against tabulated enthalpies (of metal halides, carbonyls and RuO₄), all four methods put the way from the gaseous precursor to the film too far uphill, by a mean 1.6 to 1.9 eV a molecule (47% to 57% of the mean size). Their spread doesn't show this error, and how it's shared among the steps is unknown.", "That check is of clean faces. Among spectators only two values were checked, water's binding among O on Ru and CO's barrier to burning among O on Rh (with 0.44 of a layer, against the measured 0.5), and the mean absolute error was 0.18 eV (20% of the mean size) in rev-vdW-DF2, 0.33 (37%) in r²SCAN+rVV10, 0.18 (21%) in optB88-vdW and 0.27 (30%) in RPBE. These are too few for a pass.", "A lower arrangement may exist. A fragment that is no step's reactant has seldom had such a start.", "Of 161 random states and tops on covered faces, a search twice as long from another seed found one lower by over 0.1 eV for 29 (18%), by 1.12 eV at most, and only a higher one for 25. It found one for 1 of the 2 that had none.", "In 14 random cases with no spin in the narrower cells, VASP's r²SCAN+rVV10 gave the saddles' heights over their two ends within 0.008 eV of this program's on average (1.0% of their mean size), and 0.04 eV at worst."], "outcome": "The top is a saddle that was converged on DFT's forces, with a negative curvature along its mode. DFT relaxations from its two sides gave the structures before and after it. Those could stop at 0.05 eV/Å, so either may be a shelf and no true minimum.", "top_above_the_reactants_eV": {"covered": {"rev-vdW-DF2": 2.35, "r²SCAN+rVV10": 2.57, "optB88-vdW": 2.43, "RPBE": 2.54, "range": "0.22 eV, 9% of their mean size (0.22 eV without RPBE)"}, "clean": {"rev-vdW-DF2": 1.89, "r²SCAN+rVV10": 1.83, "optB88-vdW": 1.92, "RPBE": 1.62}}, "rise_of_the_top_from_the_clean_face_eV": {"rev-vdW-DF2": 1.68, "r²SCAN+rVV10": 1.72, "optB88-vdW": 1.55, "RPBE": 1.92, "range": "0.37 eV, 22% of their mean size (0.17 eV without RPBE)", "signs": "agree"}, "rates": {"about": "By transition-state theory, at kT/h over the highest in free energy of the top and the two sides, with no tunnelling, diffusion or count of equivalent paths. Where two fragments meet, a constant is per site, and is to be multiplied by both coverages. The adsorbate's atoms vibrate harmonically on a rigid slab, with imaginary modes and those under 50 cm⁻¹ raised to that, which understates the entropy of what is loosely bound. They leave out the layer's own vibrations and the entropy of its arrangements. The products apart have no energy here, so no rise to them is counted.", "°C": [200, 300, 400], "forward": {"rev-vdW-DF2_zero_point_change_to_the_top_eV": -0.02, "rev-vdW-DF2_prefactor_over_the_top_at_300_°C_per_s": "6.1e+12", "log10_rate_constant_per_s": {"rev-vdW-DF2": [-12.1, -7.7, -4.6], "r²SCAN+rVV10": [-14.5, -9.7, -6.3], "optB88-vdW": [-13.0, -8.4, -5.2], "RPBE": [-14.1, -9.4, -6.0], "range": [2.4, 2.0, 1.7], "range_without_RPBE": [2.4, 2.0, 1.7]}}}, "in_rev-vdW-DF2": {"apart": {"TiCl4*": "Ti to 1 Al; Cl to 1 Al (×2); Ti to a spectator's H", "H*": "H to 2 Al"}, "along_the_path": {"before": {"eV_against_the_top_on_the_structures_mesh": -1.4, "parting_Ti1–Cl5_Å": 2.23, "forming_Cl5–H6_Å": 2.69, "bonded": "Ti to 2 Al; Cl to 1 Al (×3); H to 1 Al"}, "top": {"eV_against_the_top_on_the_structures_mesh": 0.0, "parting_Ti1–Cl5_Å": 3.48, "forming_Cl5–H6_Å": 1.34, "bonded": "Ti to 4 Al and 1 Ti; Cl to 1 Al (×3)"}, "after": {"eV_against_the_top_on_the_structures_mesh": -0.01, "parting_Ti1–Cl5_Å": 4.22, "forming_Cl5–H6_Å": 1.32, "bonded": "Ti to 4 Al and 1 Ti; Cl to 1 Al (×3)"}}, "at_the_top": {"bonds_to_the_slab_Å": {"Ti1–Ti(s)": [2.79], "Ti1–Al(s)": [2.82, 2.84, 2.89, 2.94], "Cl2–Al(s)": [2.42], "Cl3–Al(s)": [2.35], "Cl4–Al(s)": [2.43]}, "own_bonds_Å": {"Ti1–Cl2": 2.33, "Ti1–Cl3": 2.44, "Ti1–Cl4": 2.49, "Cl5–H6": 1.34}, "bader_charge_e": -1.14, "bader_charges_e": {"Ti1": 1.2, "Cl2": -0.7, "Cl3": -0.76, "Cl4": -0.75, "Cl5": -0.33, "H6": 0.2}, "work_function_eV": {"the_layer_alone": 4.11, "with_it": 4.95}, "moment_of_the_cell_μB": 0.62, "wavenumbers_cm-1": "26i 32 57 67 77 103 119 135 138 150 175 184 216 244 288 357 367 2196", "to_the_nearest_spectators_Å": ["Cl2–H(l) 2.57", "Cl4–H(l) 2.79", "Cl2–H(l) 2.83"], "structure_Å": "Ti1 0.00 0.00 1.35; Cl2 -1.22 1.78 2.24; Cl3 1.16 -1.98 2.17; Cl4 2.06 1.28 1.95; Cl5 -2.20 -1.43 3.63; H6 -2.16 -1.56 2.30; Ti(s) -0.05 0.02 -1.44; Al(s) -1.57 -1.84 -0.10; Al(s) 1.28 2.08 -0.20; Al(s) 1.37 -1.97 -0.17; Al(s) -1.41 2.10 -0.15; H(l) -3.72 1.78 1.62; H(l) 2.47 3.36 0.15; H(l) -2.20 3.57 0.28"}}, "notes": ["TiCl4* is bound differently on the clean face (Ti to 4 Al and 1 Ti; Cl to 1 Al (×4)), so the two faces' values are of unlike states."], "doubts": ["Some of these results are doubtful; see the notes after them."], "notes_on_the_results": {"doubts": ["In rev-vdW-DF2 1 of 7 starts of TiCl4* didn't stay as they were. The lowest of those became TiCl3* + Cl*, 0.23 eV below the given state, which may be short-lived.", "The top, with the layer, moves an atom of the slab by about 0.99 Å, so it doesn't simply lie on the face as that was cut.", "The clean face's top has a moment in r²SCAN+rVV10 that differs from rev-vdW-DF2's by over 2 μB, so that energy may include the slab's own magnetism."]}, "run_times": ["a search for a fragment's layers with the learned potential PET-MAD (117 atoms): 3,284 s on 16 vCPUs (AMD EPYC).", "anneals by molecular dynamics, and relaxations with a learned potential, and not DFT (108 atoms): 107 s on one shared H100.", "relaxations with a learned potential, and not DFT (108 atoms): 2 s on one shared H100.", "rev-vdW-DF2 relaxation of a slab in our DFT code, 5 runs (108 atoms): 65 to 152 s each on 16 vCPUs (AMD EPYC, Intel Xeon).", "rev-vdW-DF2 single point on a slab in our DFT code, with a search for lower electronic states, 3 runs (108 atoms): 61 to 296 s each on 16 vCPUs (AMD EPYC, Intel Xeon).", "a search for a fragment's poses with the learned potential PET-MAD (89 atoms): 658 s on 16 vCPUs (AMD EPYC).", "a search for a step's saddles with the learned potential PET-MAD, 3 runs (90 to 114 atoms): 1,373 to 4,090 s each on 16 vCPUs (AMD EPYC, Intel Xeon).", "a search for a fragment's poses among spectators with the learned potential PET-MAD (113 atoms): 993 s on 16 vCPUs (AMD EPYC).", "rev-vdW-DF2 search for a saddle and its ends in our DFT code, with the learned potential PET-MAD choosing the steps, 2 runs (114 atoms): 3,137 to 9,647 s each on 16 vCPUs (AMD EPYC, Intel Xeon).", "r²SCAN+rVV10 single point on a slab in our DFT code, with a search for lower electronic states (108 atoms): 105 s on 16 vCPUs (AMD EPYC).", "optB88-vdW single point on a slab in our DFT code, with a search for lower electronic states (108 atoms): 50 s on 16 vCPUs (AMD EPYC).", "RPBE single point on a slab in our DFT code, with a search for lower electronic states (108 atoms): 63 s on 16 vCPUs (Intel Xeon).", "rev-vdW-DF2 relaxation of a held top in our DFT code, with the learned potential PET-MAD choosing the steps (114 atoms): 317 s on 16 vCPUs (Intel Xeon).", "rev-vdW-DF2 single point on a slab in our DFT code, with a search for lower electronic states (114 atoms): 227 s on 32 vCPUs (Intel Xeon).", "r²SCAN+rVV10 single point on a slab in our DFT code, with a search for lower electronic states (114 atoms): 485 s on 32 vCPUs (Intel Xeon).", "optB88-vdW single point on a slab in our DFT code, with a search for lower electronic states (114 atoms): 100 s on 32 vCPUs (Intel Xeon).", "RPBE single point on a slab in our DFT code, with a search for lower electronic states (114 atoms): 135 s on 32 vCPUs (Intel Xeon).", "rev-vdW-DF2 force constants of an adsorbate by finite differences in our DFT code (114 atoms): 1,888 s on 16 vCPUs (Intel Xeon)."]}